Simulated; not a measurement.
{"formula": "Na2TlOsBr8", "space_group": "P2/m", "property": "relaxed structure and formation energy", "method": {"name": "r²SCAN+rVV10", "program": "dft", "known_error": "On layered crystals in our tests, it missed measured formation enthalpies by 0.08 eV per atom and volumes by 1.9% on average. Its competing phases and elements may have used any of our builds. Put on one zero, their energies agreed within 0.13 meV per atom in nine of ten, but about one magnetic run in fifty ended in another state."}, "notes": ["A learned potential took the relaxation's first steps, and DFT finished it. No distortion of lower symmetry was looked for, except any that an order of spins or orbitals brings, so the crystal may be unstable against one.", "The values with spin–orbit coupling rest on a further run, with no atom moved and the spins started along c. All the others leave it out.", "The hull is built from a list of measured and predicted phases of these elements, in the same method. Most of those were relaxed by a learned potential and then loosely by DFT, which in a few left the potential's cell as it was.", "In our tests the cohesive energies of 22 transition metals missed by 0.4 eV per atom on average, and a compound carries its elements' errors in proportion.", "Without spin–orbit coupling, which lowers free atoms of Tl, Pb, Bi and Po, the cohesive energy is too high.", "A label such as Br1 counts that element's sites, in the structure's order.", "The formation energy is relative to bcc Na, hcp Tl, hcp Os and solid Br₂.", "Our list of phases has no other structure of this formula, so none was compared.", "Its gap is called direct or indirect in the zone of the magnetic cell, which is twice as large as the crystal's primitive cell and folds its bands.", "Without a U, the gap in r²SCAN+rVV10 of a compound with moments on an open d shell can be several times too narrow.", "The magnetic orders were compared without spin–orbit coupling, which is strong on Os, and can change which is lowest.", "r²SCAN+rVV10 can choose the wrong magnetic order, or give one to a crystal that really has none."], "values": {"formation_energy_eV_per_atom": -0.84, "energy_above_hull_meV_per_atom": 48, "cohesive_energy_eV_per_atom": 2.93, "band_gap_eV": 0.28, "gap_is_direct": false, "least_direct_gap_eV": 0.3, "density_g_per_cm3": 5.23, "volume_Å3_per_atom": 28.58, "magnetic_order": "antiferromagnetic", "kind_of_order_is_decided_in_this_method": true, "net_moment_μB_per_formula_unit": 0.0, "formation_energy_with_spin_orbit_eV_per_atom": -0.836, "band_gap_with_spin_orbit_eV": 0.34, "dimensions_of_bonding": 2, "is_polar": false, "nearest_neighbours_Å": {"Os–Br": 2.5, "Tl–Br": 2.8, "Na–Br": 2.88}, "neighbours": {"Na": "6 Br (2 at 2.88, 2 at 2.90 and 2 at 2.93 Å) [NaBr₆ octahedron, angles 75 to 99°]", "Tl": "6 Br (2 at 2.80 and 4 at 2.88 Å) [TlBr₆ octahedron, angles 75 to 105°]", "Os": "6 Br (4 at 2.50 and 2 at 2.51 Å) [OsBr₆ octahedron]", "Br1": "1 Tl at 2.80 Å and 2 Na at 2.88 Å", "Br2": "1 Os at 2.51 Å and 2 Na at 2.90 Å", "Br3": "1 Os at 2.50 Å, 1 Tl at 2.88 Å and 1 Na at 2.93 Å"}, "lowest_mixture_of_other_formulas": [{"formula": "TlOsBr6", "space_group": "C2/c", "share_of_atoms": 0.667, "formation_energy_eV_per_atom": -0.432, "structure_is_from": "Alexandria"}, {"formula": "NaBr", "space_group": "Fm-3m", "share_of_atoms": 0.333, "formation_energy_eV_per_atom": -1.8, "structure_is_from": "the Materials Project"}], "energy_above_that_mixture_meV_per_atom": 48}, "structure": {"cell": {"a": 6.01, "b": 8.152, "c": 7.005, "beta": 92.14}, "sites": [["Na", "2i", 0, 0.2457, 0], ["Tl", "1c", 0, 0, 0.5], ["Os", "1f", 0, 0.5, 0.5], ["Br", "2m", 0.2754, 0, 0.1864], ["Br", "2n", 0.2369, 0.5, 0.2126], ["Br", "4o", 0.2422, 0.2808, 0.6462]], "relaxed_in": "r²SCAN+rVV10", "before_relaxation": {"source": "a calculated one from the Alexandria database", "space_group": "P2/m", "cell": {"a": 6.442, "b": 8.353, "c": 7.277, "beta": 93.87}, "sites": [["Na", "2i", 0, 0.247, 0], ["Tl", "1c", 0, 0, 0.5], ["Os", "1f", 0, 0.5, 0.5], ["Br", "2m", 0.2522, 0, 0.1917], ["Br", "2n", 0.2194, 0.5, 0.227], ["Br", "4o", 0.2296, 0.2865, 0.6466]]}}, "notes_on_the_results": {"notes": ["Through its 6 Br, Na shares edges with 2 Na, 2 Tl and 2 Os. Through its 6 Br, Tl shares edges with 4 Na and 2 Os. Through its 6 Br, Os shares edges with 4 Na and 2 Tl.", "The strongest bonds, judged by their lengths, form layers, and the shortest contact between those is Br–Br at 3.71 Å.", "Spin–orbit coupling changes the gap by at most a third, and on average narrows the direct gaps by under a third of the least one, so the bands are taken not to be inverted by it."]}, "run_times": {"relaxation_and_ground_state": ["The learned potential PET-MAD, first guess at the structure, which DFT may not use (12 atoms): 15 s on 4 vCPUs (AMD EPYC).", "r²SCAN+rVV10 single point, 2 runs (12 atoms): 8 s (60 k-points, light settings) and 21 s (36 k-points, spin-polarised) on 4 vCPUs (Intel Xeon).", "r²SCAN+rVV10 single point, 20 runs (spin-polarised): from 5 s (12 atoms, 60 k-points, light settings) to 18 s (12 atoms, 128 k-points) on 16 vCPUs, summing to 3.8 min.", "r²SCAN+rVV10 relaxation, 4 runs (spin-polarised): from 15 s (12 atoms, 108 k-points, 2 steps) to 32 s (24 atoms, 60 k-points, 4 steps) on 16 vCPUs (Intel Xeon), summing to 87 s.", "r²SCAN+rVV10 single point with band energies, 6 runs (24 atoms, spin-polarised): from 17 s (16 k-points, bands at 12 k-points) to 81 s (60 k-points, bands at 45 k-points) on 16 vCPUs (Intel Xeon), summing to 3.9 min.", "r²SCAN+rVV10+SOC single point with band energies, 2 runs (24 atoms, 16 k-points): 54 s (bands at 12 k-points) and 69 s (with a search for the band edges over many further k-points) on 16 vCPUs (Intel Xeon).", "Together these used 3.0 vCPU-hours."]}}